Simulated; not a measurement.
{"fragment": "Hf(MeCp)N", "formula": "HfC6H7N", "abbreviations": {"MeCp": "methylcyclopentadienyl, C6H7"}, "face": "HfN(100)", "about": "Part of a network of reactions for the thermal atomic layer deposition of HfN on itself. The slab was cut from the crystal at rev-vdW-DF2's lattice (a = 4.529 Å), and is 6.9 Å thick, with its lowest 50% of atoms held and Hf and N outermost. In rev-vdW-DF2 it had the lowest surface energy of 6 endings with the film's own formula, of 6 low-index faces that aren't polar, each in its smallest cell. In rev-vdW-DF2's tests of this slab with Cl, CO and an adatom, a finer k-mesh than the energies' moved an energy of adsorption by up to 0.02 eV (1.1%), a wider cell (where the site was the same) by 0.01 eV (0.6%), and more held layers by 0.07 eV (3.0%), where the percentages are of those energies' mean size. Its low work function can bring the program's warning of density in the vacuum, but 7.5 Å more vacuum moved the energies of NH₃, NH₂ and Br by at most 0.001 eV (0.1% of their binding). Vibrations are taken on a rigid slab, so by the reduced mass the stretch of a bond to one of its N, other than H's, can be a quarter or more too low.", "method": "Plane-wave PAW DFT. rev-vdW-DF2 made the structures and vibrations, from starts that learned potentials proposed, and r²SCAN+rVV10, optB88-vdW and RPBE are single points on those structures. optB88-vdW is close kin to rev-vdW-DF2, so their agreement shows little, and RPBE has no dispersion, so it binds large fragments too weakly. A star marks what is adsorbed. Each fragment is alone in its cell on a clean face, where a film that grows is crowded and rough. Energies are electronic, with no zero-point energy unless they say so. The slab is Hf40N40, with its lowest 40 atoms held, in a cell of 1.03 nm² by 27.5 Å, with a dipole correction. Its k-mesh is 2×2 shifted for structures and 3×3 for energies, which are extrapolated from a Gaussian smearing of 0.2 eV. Each energy had a search for lower electronic states. rev-vdW-DF2's also tested for a magnet, and the other methods have spin only where it found one. Free molecules and solids were relaxed in rev-vdW-DF2 too, in cells and meshes of their own, and each method has one cutoff for them and the slab. Atoms count as bonded within 1.22 times the sum of their covalent radii plus 0.1 Å, and hollows of different stacking aren't told apart. Wavenumbers are with the slab held still, so by the reduced mass the stretch of a bond to one of its atoms is too low, by up to about half where that atom is much the lighter.", "search": "The learned potential PET-MAD relaxed 112 starts, which were made by docking it at random sites. It then tried 96 changes to the lowest. Another learned potential relaxed 144 more starts. DFT relaxed 5 of the proposed structures.", "known_errors": ["Against 9 binding energies of H, O and small molecules on Ru, Rh and Ir, derived from measurements, the mean absolute error was 0.33 eV (29% of the mean size) in rev-vdW-DF2, 0.49 (43%) in r²SCAN+rVV10, 0.33 (29%) in optB88-vdW and 0.29 (25%) in RPBE. In rev-vdW-DF2, all of them were too strong. RPBE's error is mostly that of NH₃ and two alkanes, which it binds too weakly or not at all. In rev-vdW-DF2, 7 differences between them of over 0.2 eV (0.61 on average) were 25% off, and 100% had the right sign. So rev-vdW-DF2 missed our pass mark (0.2 eV and 25%, with differences under 50% off and 85% right in sign). Trends between faces are barely tested. No measured case had a halogen, a precursor or a large ligand, or was on Mo or a compound.", "In all 26 whole reactions that were checked against tabulated enthalpies (of metal halides, carbonyls and RuO₄), all four methods put the way from the gaseous precursor to the film too far uphill, by a mean 1.6 to 1.9 eV a molecule (47% to 57% of the mean size). Their spread doesn't show this error, and how it's shared among the steps is unknown.", "A random 75 early fragments were searched again, about three times as hard and from another seed. In rev-vdW-DF2 that found a state over 0.1 eV lower (3% of a mean formation energy) in 6 of them, by at most 0.8 eV. The larger ones among them had had about 50 to 65 starts on PET-MAD, where later ones have 112."], "first_starts_that_became_something_else_on_PET-MAD": {"Hf(cyclo[C(CH3)CH(CH)CHCH])N*": 1, "Hf(cyclo[C(CH3)CHCHCHCHN])*": 1}, "formation_energy_eV": {"reaction": "Hf(solid) + 6 CH4(g) + NH3(g) → Hf(MeCp)N* + 10 H2(g)", "rev-vdW-DF2": 4.39, "r²SCAN+rVV10": 4.77, "optB88-vdW": 4.0, "RPBE": 6.41, "range": "2.41 eV, 49% of their mean size (0.77 eV without RPBE)", "signs": "agree"}, "in_rev-vdW-DF2": {"bonded": "Hf to 4 Hf and 1 N; C to 1 Hf; N to 1 Hf", "bonds_to_the_slab_Å": {"Hf1–N(s)": [2.15], "Hf1–Hf(s)": [3.0, 3.19, 3.22, 3.23], "C13–Hf(s)": [2.87], "N15–Hf(s)": [1.95]}, "own_bonds_Å": {"Hf1–C6": 2.74, "C2–C6": 1.5, "Hf1–C7": 2.56, "C6–C7": 1.42, "Hf1–C9": 2.5, "C7–C9": 1.43, "Hf1–C11": 2.57, "C9–C11": 1.41, "Hf1–C13": 2.71, "C6–C13": 1.43, "C11–C13": 1.44, "Hf1–N15": 1.93}, "bader_charge_e": -0.69, "bader_charges_e": {"Hf1": 1.44, "C2": 0.05, "C6": -0.09, "C7": -0.17, "C9": -0.16, "C11": -0.15, "C13": -0.27, "N15": -1.46}, "work_function_eV": {"clean": 2.87, "with_it": 3.47}, "d_band_centre_of_the_bonded_atoms_when_clean_eV": 1.44, "largest_move_of_a_slab_atom_Å": 0.39, "wavenumbers_cm-1": "36 50 75 81 106 127 131 160 173 221 260 310 328 589 594 620 633 712 724 740 789 830 845 921 940 997 1002 1025 1058 1198 1216 1333 1338 1370 1381 1402 1425 1467 2887 2942 2988 3041 3121 3132 3148", "structure_Å": "Hf1 0.00 0.00 2.13; C2 3.67 0.75 3.17; H3 4.43 0.23 2.55; H4 3.43 1.71 2.69; H5 4.14 0.95 4.14; C6 2.45 -0.11 3.35; C7 1.40 0.12 4.27; H8 1.29 1.00 4.89; C9 0.58 -1.05 4.32; H10 -0.30 -1.18 4.95; C11 1.07 -1.98 3.38; H12 0.68 -2.98 3.19; C13 2.23 -1.40 2.77; H14 2.99 -1.94 2.19; N15 -1.73 0.84 2.16; Hf(s) -2.10 1.02 0.25; Hf(s) 1.06 2.07 -0.05; Hf(s) 2.09 -1.08 -0.08; Hf(s) -1.05 -2.12 -0.05; N(s) 0.01 -0.03 -0.02"}, "run_times": ["a search for a fragment's poses with the learned potential PET-MAD (95 atoms): 836 s on 16 vCPUs (AMD EPYC).", "relaxations with a learned potential, and not DFT (95 atoms): 36 s on one shared H100.", "rev-vdW-DF2 relaxation of a slab, 6 runs (80 to 95 atoms): 41 to 1,382 s each on 16 vCPUs (AMD EPYC, Intel Xeon).", "rev-vdW-DF2 single point on a slab, with a search for lower electronic states, 3 runs (80 to 95 atoms): 36 to 860 s each on 16 vCPUs (AMD EPYC, Intel Xeon).", "r²SCAN+rVV10 single point on a slab, with a search for lower electronic states, 2 runs (80 to 95 atoms): 287 to 328 s each on 16 vCPUs (Intel Xeon).", "optB88-vdW single point on a slab, with a search for lower electronic states, 2 runs (80 to 95 atoms): 99 to 131 s each on 16 vCPUs (AMD EPYC, Intel Xeon).", "RPBE single point on a slab, with a search for lower electronic states, 2 runs (80 to 95 atoms): 57 to 116 s each on 16 vCPUs (AMD EPYC, Intel Xeon).", "rev-vdW-DF2 force constants of an adsorbate by finite differences in the DFT code, 3 runs (95 atoms): 694 to 921 s each on 16 vCPUs (AMD EPYC)."]}